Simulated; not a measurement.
{"material": "Fm-3m Co(111) on P-6m2 MoP(10-11)", "family": "joints between two conductors", "design": {"substrate": "MoP", "film": "Co Fm-3m", "fit": 1}, "method": "One abrupt interface between two stoichiometric slabs in vacuum, at 0 K, with the film strained to the substrate. Indices are on the axes of each space group's standard setting. Each crystal was relaxed beforehand in r²SCAN+rVV10 in VASP. The learned potential PET-MAD ranked its faces and endings, and with D3 chose the arrangement, and but for magnetic metals and some other magnets set the film's thinning and inner displacements and each slab's far face, which DFT holds as they are. r²SCAN+rVV10 in our DFT code (PAW, 480 eV, dipole correction) relaxed up to 6 Å on each side of the interface, and the same atoms of each slab alone, for up to three pairs of endings. The values are those of the pair with the highest work of separation less the cost of its two cuts, which is the potential's less what the bare slabs gain in DFT.", "check_against_measurements": {"summary": "The works were compared with published values for 30 pairs. The 6 pairs of solid elements, whose values rest on estimated surface energies, were 0.27 J/m² off (root mean square), but the 24 of a metal on a carbide, nitride or boride, mostly measured as liquid drops and then raised by 28% (the median by which the solid metals' calculated surface energies exceed their liquids' measured surface tensions), were 1.3 J/m² too high on average, and their differences hardly beat predicting none (1.15 against 1.26 J/m²). The work functions of 41 faces, nearly all of elements, were 0.31 eV off, and 0.11 eV too low on average. Works between other compounds, and the distance, are unchecked. About a fifth of the library was added after this comparison: most of its magnets, ordered alloys and semimetals, every crystal of over 24 atoms, and those with Pr, Nd or a noble gas.", "properties": {"work of separation": {"bar": "missed, with an error in a change of 1.18 J/m², against a bar of 0.45 and 1.44 for predicting no change", "least_change_taken_as_resolved": "1.45 J/m²"}, "contact potential": {"bar": "missed, with an error in a change of 0.41 eV, against a bar of 0.30 and 0.82 for predicting no change", "least_change_taken_as_resolved": "0.45 eV"}}}, "warnings": ["Nothing tests how far the two crystals would react in time, or whether this interface could be grown. Other faces, endings or oxygen contents can give very different values."], "substrate": {"formula": "MoP", "space_group": "P-6m2", "lattice_lengths_A": [3.229, 3.229, 3.18], "face": "(10-11)", "cells_in_the_ending": 1, "outer_planes_before_relaxing": "Mo, P at 0.4 Å, Mo at 2.1 Å, P at 2.5 Å", "on_the_relaxed_bare_face": "each element's outermost atom lies at a depth of 0.0 Å for P and 0.0 Å for Mo", "bare_work_function_eV": 4.42}, "film": {"formula": "Co", "space_group": "Fm-3m", "lattice_lengths_A": [3.502, 3.502, 3.502], "face": "(111)", "cells_in_the_ending": 1, "outer_planes_before_relaxing": "Co, Co at 2.0 Å", "note": "The lattice lengths are the unstrained crystal's, and the bare levels the strained film's.", "bare_work_function_eV": 5.3}, "fit": "8 cells of Co(111) on 3 of MoP(10-11), with [3-2-1] along [1-10-1], in 41.0 Å² and 84 atoms; the film is strained by −1.3% and −2.2% in the plane and +1.9% along its normal", "values": {"work_of_separation_J_per_m2": 4.13, "shortest_distance_across_A": 2.32, "contact_potential_eV": 0.88}, "standard_errors": {}, "definitions": {"work_of_separation_J_per_m2": "The energy to part the interface into two relaxed slabs, with the film still strained.", "shortest_distance_across_A": "The shortest distance between an atom of the substrate and one of the film.", "contact_potential_eV": "The film's work function less the substrate's, on the bare faces that join."}, "search": ["the learned potential PET-MAD, with D3's dispersion, relaxed 32 placings, and has a work of separation of 4.72 J/m² for this one", "MoP ends, before relaxing and in one cell of its face, in Mo, P at 0.4 Å, Mo at 2.1 Å, P at 2.5 Å", "the potential has no spin, and was given Ni in place of Co", "in the search, ferromagnetic Co kept its bulk's structure throughout"], "other_endings": [], "bonding": "shortest distance across 2.32 Å (Co–P, the film's atom first); contacts within 1.17 times their covalent radii and 0.7 Å of both atoms' shortest: Co–P 17.1 per nm² at 2.32–2.66 Å, Co–Mo 21.9 per nm² at 2.50–2.86 Å", "structure": {"cell_A": [[4.844, 4.235, 0.0], [-4.844, 4.235, 0.0], [0.0, 0.0, 38.4]], "symbols": "P Mo P Mo P Mo P Mo P Mo P Mo P Mo P Mo P Mo P Mo P Mo P Mo P Mo P Mo P Mo P Mo P Mo P Mo Co Co Co Co Co Co Co Co Co Co Co Co Co Co Co Co Co Co Co Co Co Co Co Co Co Co Co Co Co Co Co Co Co Co Co Co Co Co Co Co Co Co Co Co Co Co Co Co", "substrate_atoms": 36, "positions_from_the_learned_potential_A": [[1.61, 5.41, 7.65], [-3.23, 3.62, 8.16], [-0.0, 7.21, 9.79], [1.61, 5.37, 10.15], [-0.0, 4.77, 11.88], [-0.0, 7.19, 12.24], [1.61, 6.59, 14.0], [0.0, 4.78, 14.31], [0.0, 8.39, 16.02], [1.63, 6.59, 16.44], [0.04, 5.97, 18.36], [-1.61, 4.2, 18.38], [-1.62, 5.41, 7.65], [3.23, 3.62, 8.16], [1.61, 2.97, 9.79], [-1.62, 5.37, 10.15], [-3.23, 4.77, 11.88], [1.61, 2.96, 12.24], [-1.61, 6.59, 14.0], [-3.23, 4.78, 14.31], [1.62, 4.16, 16.02], [-1.61, 6.6, 16.43], [1.59, 1.74, 18.37], [-0.05, 8.35, 18.36], [-0.0, 1.17, 7.65], [-0.0, 3.62, 8.16], [-1.62, 2.97, 9.79], [-0.0, 1.14, 10.15], [3.23, 4.77, 11.88], [-1.62, 2.96, 12.24], [0.0, 2.36, 14.0], [3.23, 4.79, 14.31], [-1.61, 4.16, 16.04], [-0.0, 2.35, 16.44], [-1.61, 1.77, 18.45], [1.67, 4.12, 18.37], [-2.78, 3.79, 30.75], [-1.57, 4.49, 28.69], [-1.57, 3.08, 26.63], [-2.78, 3.79, 24.57], [-1.57, 4.49, 22.51], [-1.57, 3.08, 20.45], [-1.57, 5.91, 30.75], [-0.36, 6.61, 28.69], [-0.36, 5.2, 26.63], [-1.57, 5.91, 24.57], [-0.36, 6.61, 22.51], [-0.36, 5.2, 20.45], [-0.36, 8.02, 30.75], [-3.99, 4.49, 28.69], [0.85, 7.32, 26.63], [-0.36, 8.02, 24.57], [-3.99, 4.49, 22.51], [0.85, 7.32, 20.45], [0.85, 1.67, 30.75], [2.06, 2.38, 28.69], [-2.78, 5.2, 26.63], [0.85, 1.67, 24.57], [2.06, 2.38, 22.51], [-2.78, 5.2, 20.45], [2.06, 3.79, 30.75], [3.27, 4.49, 28.69], [3.27, 3.08, 26.63], [2.06, 3.79, 24.57], [3.27, 4.49, 22.51], [3.27, 3.08, 20.45], [-1.57, 1.67, 30.75], [-0.36, 2.38, 28.69], [-0.36, 0.96, 26.63], [-1.57, 1.67, 24.57], [-0.36, 2.38, 22.51], [-0.36, 0.96, 20.45], [-0.36, 3.79, 30.75], [0.85, 4.49, 28.69], [0.85, 3.08, 26.63], [-0.36, 3.79, 24.57], [0.85, 4.49, 22.51], [0.85, 3.08, 20.45], [0.85, 5.91, 30.75], [2.06, 6.61, 28.69], [2.06, 5.2, 26.63], [0.85, 5.91, 24.57], [2.06, 6.61, 22.51], [2.06, 5.2, 20.45]], "relaxed_positions_A": [[1.61, 5.41, 7.65], [-3.23, 3.62, 8.16], [-0.0, 7.21, 9.79], [1.61, 5.37, 10.15], [-0.0, 4.77, 11.88], [-0.0, 7.19, 12.24], [1.61, 6.61, 14.0], [0.0, 4.8, 14.32], [-0.0, 8.44, 16.05], [1.61, 6.63, 16.45], [-0.0, 6.02, 18.38], [-1.62, 4.18, 18.39], [-1.62, 5.41, 7.65], [3.23, 3.62, 8.16], [1.61, 2.97, 9.79], [-1.62, 5.37, 10.15], [-3.23, 4.77, 11.88], [1.61, 2.96, 12.24], [-1.62, 6.61, 14.01], [-3.23, 4.8, 14.32], [1.61, 4.2, 16.05], [-1.61, 6.63, 16.46], [1.62, 1.79, 18.39], [-0.01, 8.42, 18.42], [-0.0, 1.17, 7.65], [-0.0, 3.62, 8.16], [-1.62, 2.97, 9.79], [-0.0, 1.14, 10.15], [3.23, 4.77, 11.88], [-1.62, 2.96, 12.24], [0.0, 2.38, 14.0], [3.23, 4.8, 14.32], [-1.62, 4.19, 16.04], [0.0, 2.4, 16.45], [-1.61, 1.77, 18.52], [1.63, 4.19, 18.42], [-2.78, 3.7, 30.79], [-1.57, 4.41, 28.72], [-1.57, 3.0, 26.66], [-2.78, 3.72, 24.63], [-1.57, 4.44, 22.54], [-1.57, 3.0, 20.61], [-1.57, 5.82, 30.79], [-0.36, 6.53, 28.72], [-0.36, 5.12, 26.66], [-1.57, 5.83, 24.62], [-0.36, 6.54, 22.55], [-0.35, 5.16, 20.5], [-0.36, 7.94, 30.79], [-3.99, 4.41, 28.72], [0.85, 7.23, 26.66], [-0.36, 7.95, 24.63], [-4.0, 4.42, 22.58], [0.86, 7.26, 20.57], [0.85, 1.59, 30.79], [2.06, 2.29, 28.72], [-2.78, 5.12, 26.66], [0.85, 1.6, 24.63], [2.06, 2.3, 22.56], [-2.81, 5.16, 20.52], [2.06, 3.7, 30.79], [3.27, 4.41, 28.72], [3.27, 3.0, 26.66], [2.05, 3.71, 24.63], [3.27, 4.4, 22.6], [3.27, 3.05, 20.47], [-1.57, 1.59, 30.79], [-0.36, 2.29, 28.72], [-0.36, 0.88, 26.66], [-1.57, 1.59, 24.65], [-0.36, 2.32, 22.65], [-0.39, 0.94, 20.68], [-0.36, 3.7, 30.79], [0.85, 4.41, 28.72], [0.85, 3.0, 26.66], [-0.37, 3.72, 24.64], [0.85, 4.42, 22.58], [0.83, 3.02, 20.58], [0.85, 5.82, 30.79], [2.06, 6.53, 28.72], [2.06, 5.12, 26.66], [0.84, 5.83, 24.63], [2.06, 6.55, 22.64], [2.08, 5.18, 20.68]], "largest_force_eV_per_A": 0.06}, "run_times": ["structure search with the learned potential PET-MAD and D3 (84 atoms): 86 s on 16 vCPUs (AMD EPYC).", "r²SCAN+rVV10 relaxation of a slab in our DFT code, 3 runs (36 to 84 atoms): 108 to 2,479 s each on 16 vCPUs (Intel Xeon).", "r²SCAN+rVV10 single point of a slab in our DFT code (84 atoms): 488 s on 60 vCPUs (Intel Xeon).", "r²SCAN+rVV10 single point of a slab in our DFT code, 2 runs (36 to 48 atoms): 75 to 162 s each on 16 vCPUs (Intel Xeon)."]}